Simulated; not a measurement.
{"formula": "SrZn2N2", "space_group": "C2/m", "property": "refractive index and optical absorption", "method": {"name": "r²SCAN by independent particles, moved to HSE06's gap, without excitons, local fields, phonons or spin–orbit coupling", "program": "dft", "known_error": "In our tests on 54 crystals with direct gaps over 1.2 eV, it missed the refractive index measured below the gap by 3% on average, while Abbe numbers were about a quarter too high, and absorption near the edge was often only half the measured."}, "notes": ["The onsets share the error of HSE06's gap. In our tests on 150 semiconductors to which it gave 1 to 4 eV, HSE06 missed the measured gap by 0.3 eV on average, and was up to about 1 eV too narrow in ionic ones."], "values": {"refractive_index_at_long_wavelengths": 2.55, "electronic_permittivity": 6.52, "refractive_index_at_589_nm": 2.79, "refractive_index_at_589_nm_by_polarisation": {"at 36° from c": 2.72, "along b": 2.76, "at 36° from a": 2.89}, "birefringence_at_long_wavelengths": 0.06, "birefringence_at_589_nm": 0.167, "abbe_number": null, "onset_of_direct_absorption_at_1_per_μm_eV": 1.69, "onset_above_band_gap_eV": 0.06, "onset_of_direct_absorption_at_10_per_μm_eV": 3.02, "direct_absorption_at_589_nm_per_μm": 5.0, "efficiency_of_an_ideal_solar_cell_0.5_μm_thick_by_direct_absorption_percent": 27.7}, "structure": {"cell": {"a": 6.32, "b": 10.253, "c": 6.263, "beta": 90.06}, "sites": [["Sr", "2a", 0, 0, 0], ["Sr", "4h", 0, 0.1759, 0.5], ["Zn", "4i", 0.3712, 0, 0.6501], ["Zn", "8j", 0.1422, 0.3372, 0.8627], ["N", "4i", 0.2654, 0, 0.3221], ["N", "8j", 0.1947, 0.3326, 0.1961]], "relaxed_in": "r²SCAN", "starting_structure": "a calculated one from the Alexandria database"}, "ground_state": {"method": "r²SCAN", "program": "dft", "energy_above_hull_meV_per_atom": 32, "magnetic_order": "none"}, "notes_on_the_results": {"notes": ["Every transition is moved up by 0.71 eV, which makes the least direct gap 1.64 eV, as in HSE06. That is also its band gap.", "The transition across r²SCAN's least direct gap, at Γ, is allowed: its Kane energy 2|p|²/m is 2.09 eV, as a mean over polarisations. Another strong transition lies only 0.05 eV higher, and isn't counted.", "Some polarisation reaches 1 per μm at 1.65 eV, and at 1.94 eV all of them do, a spread of 0.29 eV. The first polarisation lies at 34° from c and the last at 35° from a, 89° apart.", "Up to 9 eV, the mean ε₂, smoothed by 0.1 eV, has a peak of 7.0 at 4.7 eV.", "Light of 589 nm lies above the direct gap, so the index there is the real part of a complex one, which we haven't tested and which can change fast with the wavelength. The mean index doesn't rise from 656 nm to 486, where it is 2.81 and 2.76, so it has no Abbe number.", "Sunlight (AM1.5G) offers 24.4 mA/cm² above the band gap of 1.64 eV, of which a film 500 nm thick on a mirror, with no reflection at its front, absorbs 22.5. With only the radiative loss of a perfect absorber with that gap, a film's efficiency would be 27.7%.", "The remaining notes are on the crystal's structure and ground state.", "The crystal lies 32 meV per atom above another structure of this formula, one from the Materials Project in space group P-3m1.", "At its size, the gap in r²SCAN is typically 20 to 40% too narrow, by our tests, and can be under half the real one."]}, "run_times": {"this_property": ["HSE06 single point (15 atoms, 81 k-points): 25 s on 16 vCPUs (Intel Xeon).", "r²SCAN single point with independent-particle optics (15 atoms, 180 k-points, 45-point k-mesh for the optics, 126 bands, k·p interpolation between the k-points): 56 s on 4 vCPUs (Intel Xeon).", "r²SCAN single point with independent-particle optics (15 atoms, 180 k-points, 1 k-point for the optics, 35 empty bands): 28 s on 4 vCPUs (Intel Xeon).", "Together these used 12 vCPU-minutes."]}}